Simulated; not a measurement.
{"formula": "MgMn6Nb4O18", "space_group": "P3", "property": "orbital make-up of the electronic states", "method": {"name": "r²SCAN+U (U = 1.7 eV on Mn), with Löwdin's projections of the states", "program": "our DFT code", "known_error": "In our tests on eleven compounds of Cr to Ni, VASP's U, which acts on other orbitals than our DFT code's, gave the d states 1 to 9 points more of the valence edge, in one made the lowest empty state another band's, and moved the d states' centre up by up to 0.4 eV and the anion's p down by up to 0.6 in the five where those were compared, while another choice of orbitals often changes a share by 10 to 60% of itself."}, "notes": ["Our DFT code projects the states on free atoms' orbitals, made orthogonal by Löwdin's method, and our own script averages over energy, so counts and shares are approximate.", "A shell's centre is the mean energy of the middle 80% of its filled states, over all its element's atoms, and its marks are the means around their 10% and 90% points. Its count includes its share of the bonds, so a formally empty shell has one too.", "What a shell has below the lowest energy that is counted, as in the 2s bands of N, O and F, is left out, so its count can be short.", "Energies are from the valence-band top, and states are counted down to −12 eV. A shell may have gaps between its marks, so its centre is a mean and needn't be a level. Weight in a distant band can pull a mark far out, and the centre too.", "The U lowers the filled states of the shell that it acts on and raises the empty ones, so these figures depend on its size.", "The shares of the highest filled and the lowest empty state are means over any states that are degenerate with them. Those within 0.3 eV can differ, since a flatter band nearby can outweigh that state.", "The rest of the states lies in shells that aren't named, such as most elements' outer s, or in no orbital, as between the atoms. Most metals' empty p shells aren't projected on, so their neighbours' counts and shares take in part of that weight.", "The remaining notes are on the crystal's structure and ground state.", "In our tests on oxides of divalent Mn or Ni, the gap in r²SCAN with a U was mostly too narrow, by up to 1.8 eV.", "r²SCAN+U can choose the wrong magnetic order, or give one to a crystal that really has none."], "caution": "The crystal's structure or ground state is in some doubt; see the notes after the results.", "structure": {"cell": {"a": 5.217, "c": 14.501}, "sites": [["Mg", "1a", 0, 0, 0.0111], ["Mn", "1a", 0, 0, 0.2149], ["Mn", "1a", 0, 0, 0.6998], ["Mn", "1b", "1/3", "2/3", 0.1955], ["Mn", "1b", "1/3", "2/3", 0.5133], ["Mn", "1b", "1/3", "2/3", 0.7094], ["Mn", "1b", "1/3", "2/3", 0.9198], ["Nb", "1c", "2/3", "1/3", 0.0577], ["Nb", "1c", "2/3", "1/3", 0.3393], ["Nb", "1c", "2/3", "1/3", 0.5519], ["Nb", "1c", "2/3", "1/3", 0.8446], ["O", "3d", -0.0127, 0.3093, 0.1083], ["O", "3d", 0.0237, 0.6583, 0.6069], ["O", "3d", 0.3458, 0.0109, 0.7835], ["O", "3d", 0.3596, 0.3429, 0.2792], ["O", "3d", 0.3727, 0.3115, 0.9497], ["O", "3d", 0.4223, 0.0165, 0.4555]], "relaxed_in": "r²SCAN+U (U = 1.7 eV on Mn)", "starting_structure": "a calculated one from the Materials Project"}, "values": {"filled_shells": {"Mn 3d": {"electrons_per_atom": 5.1, "centre_eV": -3.08, "lower_mark_eV": -5.9, "upper_mark_eV": -0.6}, "Nb 4d": {"electrons_per_atom": 2.5, "centre_eV": -5.03, "lower_mark_eV": -6.5, "upper_mark_eV": -2.1}, "O 2p": {"electrons_per_atom": 5.0, "centre_eV": -3.89, "lower_mark_eV": -6.1, "upper_mark_eV": -1.8}}, "shares_within_0.3_eV_of_the_valence_band_top_percent": {"Mn 3d": 51, "O 2p": 39, "Nb 4d": 5, "the rest": 4}, "shares_within_0.3_eV_of_the_conduction_band_bottom_percent": {"Mn 3d": 46, "O 2p": 42, "Nb 4d": 6, "the rest": 6}, "shares_of_the_highest_filled_state_percent": {"Mn 3d": 51, "O 2p": 40, "Nb 4d": 5, "the rest": 4}, "shares_of_the_lowest_empty_state_percent": {"Mn 3d": 46, "O 2p": 42, "Nb 4d": 6, "the rest": 6}, "other_spins_edge_below_the_valence_band_top_eV": 0.11, "other_spins_edge_above_the_conduction_band_bottom_eV": 1.23, "top_and_bottom_have_opposite_spins": false}, "ground_state": {"method": "r²SCAN+U", "program": "our DFT code", "energy_above_hull_meV_per_atom": 86, "magnetic_order": "ferrimagnetic", "kind_of_order_is_decided_in_this_method": false}, "notes_on_the_results": {"notes": ["The remaining notes are on the crystal's structure and ground state.", "The crystal's relaxation moved far from the starting structure.", "The magnetic order is undecided, since the lowest states are too close to rank with confidence."]}, "run_times": {"this_property": ["Our DFT code, r²SCAN+U single point with density of states (29 atoms, 147 k-points, 576-point k-mesh for the density of states, spin-polarised): 5.0 min on 16 vCPUs (Intel Xeon)."]}}